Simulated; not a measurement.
{"material": "MoTeS on MoS₂", "family": "stacked monolayers of transition-metal dichalcogenides", "design": {"first": "MoS2", "second": "MoTeS"}, "what": "The band offsets of one monolayer on another. The barrier for an electron is the second sheet's conduction edge less the first's, and for a hole the first's valence edge less the second's. Where a sheet's two faces are of different elements, the one named last faces the other sheet. A polar sheet's free structure may be given either way up. No sheet's stability was tested. Structures are Cartesian, in Å.", "method": "Each free sheet is relaxed in r²SCAN+rVV10 within its structure type, after a rough relaxation in PBEsol. Its band edges against the vacuum are HSE06's, with r²SCAN's shift by spin–orbit coupling. A slightly strained common cell, relaxed in r²SCAN+rVV10, adds the dipole that joining makes. It stands for a twisted or incommensurate stack, on which the spacing and binding depend. The sheets' mixing of states and screening of each other are left out, as are excitons, and an alloy is one ordered cell. All is in VASP, without spin polarisation.", "check_against_measurements": {"summary": "Five measured barriers for electrons, all between dichalcogenides of Mo, W or Pt, were missed by 0.07 eV on average, and the difference between two that share a sheet by 0.13 eV, against 0.29 for predicting no change. Three are differences of excitons' energies that neglect their binding, so are probably too small (Baranowski 2017, Catanzaro 2023, Zhao 2024), one is converted from a valence offset (Li 2021, with Goryca 2019's gaps), and the only one from tunnelling spectra was missed by 0.26 eV (Zhang 2025). No polar sheet, no sheet of Zr, Hf or Pd, and no gap or binding energy was checked.", "properties": {"barrier for electrons": {"bar": "missed, with only five measured junctions and four independent changes, where it asks for six of each (their error in a change was 0.13 eV, against 0.29 for predicting none)", "least_change_taken_as_resolved": "0.3 eV"}}, "failed": {"barrier for holes": "an error in a change of 1.12 eV, against a bar of 0.35 and 1.07 for predicting no change, mostly through three doubtful measurements among nine"}}, "caution": "Some of these results are doubtful; see the notes after them.", "first": {"name": "MoS2", "formula": "MoS2", "structure_type": "trigonal prisms, like MoS₂", "edges_against_the_facing_vacuum_eV": {"r2SCAN": {"valence": -6.111, "conduction": -4.344}, "HSE06": {"valence": -6.361, "conduction": -4.207}, "HSE06_with_spin_orbit_shift": {"valence": -6.286, "conduction": -4.212}}, "edges_in_this_cell's_zone": ["K", "K"], "gap_eV": 2.074, "least_direct_gap_eV": 2.074, "vacuum_rise_from_far_to_facing_side_eV": 0.0, "before_relaxing": {"symbols": ["S", "Mo", "S"], "cell": [[3.1571, 0.0, 0.0], [-1.57855, 2.734129, 0.0], [0.0, 0.0, 17.153204]], "positions": [[-0.0, 1.822753, 7.0], [0.0, 0.0, 8.576602], [-0.0, 1.822753, 10.153204]]}, "relaxed": {"symbols": ["S", "Mo", "S"], "cell": [[3.174149, 0.0, 0.0], [-1.587075, 2.748894, 0.0], [0.0, 0.0, 17.111484]], "positions": [[-0.0, 1.832596, 7.0], [-0.0, 0.0, 8.555742], [-0.0, 1.832596, 10.111484]]}}, "second": {"name": "MoTeS", "formula": "MoTeS", "structure_type": "trigonal prisms, like MoS₂", "edges_against_the_facing_vacuum_eV": {"r2SCAN": {"valence": -6.036, "conduction": -4.918}, "HSE06": {"valence": -6.316, "conduction": -4.807}, "HSE06_with_spin_orbit_shift": {"valence": -6.302, "conduction": -4.812}}, "edges_in_this_cell's_zone": ["0.06 Å⁻¹ from Γ", "K"], "gap_eV": 1.49, "least_direct_gap_eV": 1.747, "vacuum_rise_from_far_to_facing_side_eV": 1.564, "before_relaxing": {"symbols": ["S", "Mo", "Te"], "cell": [[3.1571, 0.0, 0.0], [-1.57855, 2.734129, 0.0], [0.0, 0.0, 17.622371]], "positions": [[-0.0, 1.822753, 7.0], [0.0, 0.0, 8.576602], [-0.0, 1.822753, 10.622371]]}, "relaxed": {"symbols": ["S", "Mo", "Te"], "cell": [[3.353592, 0.0, 0.0], [-1.676796, 2.904296, 0.0], [0.0, 0.0, 17.358721]], "positions": [[-0.0, 1.936197, 7.0], [-0.0, 0.0, 8.468787], [-0.0, 1.936197, 10.358721]]}}, "alignment": "type I, with both carriers lowest in MoTeS", "barriers_from_first_into_second_eV": {"electron": -0.57, "hole": -0.014}, "stack": {"principal_strains": [[0.0076, 0.0076], [-0.0074, -0.0074]], "spacing_A": 3.362, "rigid_binding_meV_per_A2": 17.71, "rise_of_second_sheet_by_the_dipole_eV": 0.03, "before_relaxing": {"symbols": ["S", "Mo", "S", "S", "Mo", "S", "S", "Mo", "S", "S", "Mo", "S", "S", "Mo", "S", "S", "Mo", "S", "S", "Mo", "S", "S", "Mo", "S", "S", "Mo", "S", "S", "Mo", "S", "S", "Mo", "S", "S", "Mo", "S", "S", "Mo", "S", "S", "Mo", "Te", "S", "Mo", "Te", "S", "Mo", "Te", "S", "Mo", "Te", "S", "Mo", "Te", "S", "Mo", "Te", "S", "Mo", "Te", "S", "Mo", "Te", "S", "Mo", "Te", "S", "Mo", "Te", "S", "Mo", "Te", "S", "Mo", "Te"], "cell": [[11.531194, 0.0, 0.0], [-5.765597, 9.986306, 0.0], [0.0, 0.0, 23.872205]], "positions": [[-1.330523, 7.937833, 7.0], [-2.661045, 9.218129, 8.555742], [-1.330523, 7.937833, 10.111484], [1.774029, 7.169656, 7.0], [0.443507, 8.449951, 8.555742], [1.774029, 7.169656, 10.111484], [4.878582, 6.401478, 7.0], [3.548059, 7.681774, 8.555742], [4.878582, 6.401478, 10.111484], [7.983134, 5.633301, 7.0], [6.652612, 6.913597, 8.555742], [7.983134, 5.633301, 10.111484], [-0.443508, 4.865123, 7.0], [-1.77403, 6.145419, 8.555742], [-0.443508, 4.865123, 10.111484], [2.661044, 4.096946, 7.0], [1.330522, 5.377242, 8.555742], [2.661044, 4.096946, 10.111484], [5.765597, 3.328769, 7.0], [4.435075, 4.609064, 8.555742], [5.765597, 3.328769, 10.111484], [8.870149, 2.560591, 7.0], [7.539627, 3.840887, 8.555742], [8.870149, 2.560591, 10.111484], [0.443507, 1.792414, 7.0], [-0.887015, 3.07271, 8.555742], [0.443507, 1.792414, 10.111484], [3.548059, 1.024236, 7.0], [2.217537, 2.304532, 8.555742], [3.548059, 1.024236, 10.111484], [6.652612, 0.256059, 7.0], [5.32209, 1.536355, 8.555742], [6.652612, 0.256059, 10.111484], [3.991567, 9.474188, 7.0], [8.426642, 0.768177, 8.555742], [3.991567, 9.474188, 10.111484], [-4.435075, 8.70601, 7.0], [0.0, 0.0, 8.555742], [-4.435075, 8.70601, 10.111484], [7.997463, 0.17, 13.513484], [8.958396, 1.834384, 14.982271], [7.997463, 0.17, 16.872205], [5.114664, 5.163153, 13.513484], [6.075597, 6.827538, 14.982271], [5.114664, 5.163153, 16.872205], [5.114664, 1.834385, 13.513484], [6.075597, 3.498769, 14.982271], [5.114664, 1.834385, 16.872205], [-0.650933, 8.491922, 13.513484], [6.075597, 0.17, 14.982271], [-0.650933, 8.491922, 16.872205], [2.231866, 6.827538, 13.513484], [3.192798, 8.491922, 14.982271], [2.231866, 6.827538, 16.872205], [2.231866, 3.498769, 13.513484], [3.192798, 5.163153, 14.982271], [2.231866, 3.498769, 16.872205], [2.231866, 0.17, 13.513484], [3.192798, 1.834384, 14.982271], [2.231866, 0.17, 16.872205], [-0.650933, 5.163153, 13.513484], [0.31, 6.827538, 14.982271], [-0.650933, 5.163153, 16.872205], [-0.650933, 1.834385, 13.513484], [0.31, 3.498769, 14.982271], [-0.650933, 1.834385, 16.872205], [5.114664, 8.491922, 13.513484], [0.31, 0.17, 14.982271], [5.114664, 8.491922, 16.872205], [-3.533731, 6.827538, 13.513484], [-2.572799, 8.491922, 14.982271], [-3.533731, 6.827538, 16.872205], [7.997463, 3.498769, 13.513484], [-2.572799, 5.163153, 14.982271], [7.997463, 3.498769, 16.872205]]}, "relaxed": {"symbols": ["S", "Mo", "S", "S", "Mo", "S", "S", "Mo", "S", "S", "Mo", "S", "S", "Mo", "S", "S", "Mo", "S", "S", "Mo", "S", "S", "Mo", "S", "S", "Mo", "S", "S", "Mo", "S", "S", "Mo", "S", "S", "Mo", "S", "S", "Mo", "S", "S", "Mo", "Te", "S", "Mo", "Te", "S", "Mo", "Te", "S", "Mo", "Te", "S", "Mo", "Te", "S", "Mo", "Te", "S", "Mo", "Te", "S", "Mo", "Te", "S", "Mo", "Te", "S", "Mo", "Te", "S", "Mo", "Te", "S", "Mo", "Te"], "cell": [[11.531194, 0.0, 0.0], [-5.765597, 9.986306, 0.0], [0.0, 0.0, 23.83509]], "positions": [[-1.330525, 7.936417, 7.000445], [-2.661865, 9.218221, 8.549734], [-1.332674, 7.935377, 10.095054], [1.772704, 7.170229, 7.000174], [0.442078, 8.450421, 8.548088], [1.770617, 7.17169, 10.092253], [4.879039, 6.401947, 7.000719], [3.547906, 7.68258, 8.549014], [4.877141, 6.403698, 10.098755], [7.983635, 5.633211, 7.000669], [6.652738, 6.91381, 8.550098], [7.982912, 5.630185, 10.098273], [-0.442346, 4.865963, 7.0], [-1.774539, 6.144662, 8.547997], [-0.442142, 4.863171, 10.090404], [2.660947, 4.097507, 7.000252], [1.330872, 5.377637, 8.546887], [2.663207, 4.099652, 10.094], [5.765611, 3.328846, 7.001251], [4.436096, 4.609979, 8.548976], [5.766485, 3.329171, 10.102218], [8.87032, 2.56, 7.000687], [7.540014, 3.84015, 8.549413], [8.871699, 2.558924, 10.098978], [0.442307, 1.791488, 7.000632], [-0.886422, 3.071459, 8.548083], [0.447214, 1.792433, 10.097165], [3.54741, 1.024391, 7.000817], [2.218124, 2.30472, 8.548843], [3.549582, 1.024536, 10.100191], [6.652134, 0.255679, 7.000729], [5.321797, 1.536812, 8.549595], [6.650525, 0.256488, 10.099664], [3.992913, 9.473449, 7.000853], [8.426377, 0.767656, 8.549425], [3.990038, 9.476135, 10.099599], [-4.435247, 8.707457, 7.000967], [0.000107, -0.000306, 8.550405], [-4.435717, 8.704999, 10.100525], [7.998985, 0.170924, 13.457598], [8.957961, 1.835067, 14.935413], [7.997365, 0.169781, 16.834624], [5.115527, 5.159968, 13.458079], [6.075165, 6.82743, 14.934217], [5.11439, 5.163242, 16.834618], [5.115759, 1.834006, 13.456137], [6.075095, 3.498375, 14.935803], [5.114454, 1.834299, 16.834624], [-0.647301, 8.495134, 13.461505], [6.076497, 0.170471, 14.935794], [-0.651068, 8.491515, 16.834798], [2.235015, 6.82534, 13.46487], [3.193592, 8.492392, 14.934876], [2.231525, 6.827425, 16.834966], [2.23016, 3.495592, 13.463137], [3.19298, 5.162119, 14.935705], [2.231655, 3.498926, 16.834895], [2.231905, 0.170644, 13.456921], [3.193037, 1.833249, 14.935258], [2.231768, 0.169908, 16.834431], [-0.652586, 5.165243, 13.466467], [0.310412, 6.828035, 14.935979], [-0.650836, 5.163076, 16.83509], [-0.654654, 1.834876, 13.459621], [0.30938, 3.498369, 14.935634], [-0.650826, 1.834459, 16.83462], [5.115707, 8.490775, 13.456696], [0.309943, 0.169889, 14.933849], [5.114482, 8.491852, 16.834388], [-3.53307, 6.830158, 13.45867], [-2.572678, 8.492181, 14.934521], [-3.533735, 6.82737, 16.834551], [7.995269, 3.50021, 13.457812], [-2.574033, 5.163753, 14.935589], [7.997571, 3.498748, 16.834679]]}}, "notes_on_the_results": {"warnings": ["One barrier is too near zero for this method to settle the type of alignment."]}, "run_times": ["r²SCAN+rVV10 relaxation of a free sheet in VASP, on 10×10 k-points, 2 runs (3 atoms): 214 to 472 s each on 16 vCPUs (AMD EPYC, Intel Xeon).", "r²SCAN and HSE06 bands of a free sheet in VASP, on 18×18 k-points, 2 runs (3 atoms): 207 to 262 s each on 16 vCPUs (AMD EPYC, Intel Xeon).", "r²SCAN bands of a free sheet with spin–orbit coupling in VASP, on 36×36 k-points, 2 runs (3 atoms): 238 to 470 s each on 16 vCPUs (AMD EPYC, Intel Xeon).", "r²SCAN+rVV10 search for the stack's spacing in VASP, on 2×2 k-points (75 atoms): 1,620 s on 60 vCPUs (Intel Xeon).", "r²SCAN+rVV10 relaxation of the stack in VASP, on 2×2 k-points (75 atoms): 1,549 s on 60 vCPUs (AMD EPYC).", "r²SCAN+rVV10 energy and dipole of the stack in VASP, on 2×2 k-points (75 atoms): 493 s on 60 vCPUs (Intel Xeon).", "r²SCAN+rVV10 energy and dipole of the stack's lower sheet in VASP, on 2×2 k-points (39 atoms): 515 s on 60 vCPUs (AMD EPYC).", "r²SCAN+rVV10 energy and dipole of the stack's upper sheet in VASP, on 2×2 k-points (36 atoms): 246 s on 60 vCPUs (AMD EPYC)."]}